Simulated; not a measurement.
{"material": "amorphous SiO₂/largely crystalline HfO₂ with an oxide layer of P, at 10.9×10¹⁴ cations/cm²", "family": "thinner and thicker dipole layers between amorphous silica and largely crystalline hafnia", "design": {"dopant": "P", "codopant": null, "share": 50, "cations": 12}, "added_cations_1e14_per_cm2": {"P": 10.88}, "method": "Learned potentials made this structure. NEP89 quenched the two films, and PET-MAD relaxed them, and then, with every mass set to 25 u, melted the middle of the stack at 5000 K, held it at 3200 K for 4.5 ps, cooled it to 1400 K in 9 ps and then to 100 K, and relaxed it. r²SCAN at 500 eV (PAW, Γ point, dipole correction) then relaxed it for up to 12 steps, towards 0.12 eV/Å. Atoms tagged 0 stayed where the potentials put them, and those tagged 2 moved as one body. The undoped stacks' and crystalline oxides' values were calculated beforehand in the DFT code, with the same PAW files. A threshold shift is the vacuum step of a blank, which is the same stack with a layer of HfO₂, less this stack's. In trials with P alone, at eight cations a cell, no chain of bonds joined the silica to the hafnia in 3 of 16 cells. The shift of such a cell is that of two separate faces with the oxide between them, and not of a bonded gate stack. The blank's layer has as many cations as this one. What HSE06 adds to the blank is taken from a blank with eight. No cell was tested for whether bonds still join the silica to the hafnia.", "check_against_measurements": "At this dose the method failed its check. With La, Al and Y, mean shifts from the blank were 0.37 V off, where predicting no shift gives 0.29, though the three came out in the measured order. From the stack with no layer, which wasn't the check's zero, they were 0.20 V off. The measured values were interpolated or scaled from other doses, and the other elements and quantities are unchecked at this one. No measured shift was compared for P.", "limits": "There is no silicon channel, gate metal or fixed charge, and the layer was put at the interface by hand. The potentials have no explicit long-range electrostatics. PET-MAD's energies favour large dipoles more than r²SCAN's do, so it probably exaggerates differences between layers. The slab's free faces can set its gap. The melt's height is fixed by an assumed volume for each oxide, which the added thickness mostly repeats.", "note": "This is one small glass. Its step scatters from glass to glass by 0.6 to 1.2 V, depending on the layer, so only the mean of many is a prediction. A state's shares are as the DFT code divides it among the atoms, and another division would give other shares.", "zero_of_the_shifts": "The blank only adds HfO₂ to HfO₂, which should shift nothing, yet its vacuum step lies 0.41 ± 0.05 V from that of the stack with no layer, for an unknown cause. So the zero of these shifts is unsure by about that much, and those from the blank were mostly more negative than the measured ones.", "threshold_shift_of_all_cells_V": {"mean": -1.039, "standard_error": 0.156, "cells": 119, "mean_from_the_stack_with_no_layer": -0.634}, "r2SCAN": {"vacuum_step_hafnia_less_silica_eV": -2.34, "slab_gap_eV": 1.805, "highest_filled_state_shares": {"Si": 0.08, "O": 0.92, "Hf": 0.0, "P": 0.0}, "lowest_empty_state_shares": {"Si": 0.0, "O": 0.39, "Hf": 0.61, "P": 0.0}, "threshold_shift_V": 0.586, "largest_force_left_eV_per_angstrom": 0.273, "dopants": {"P": {"effective_coordination_number": 3.8, "oxygen_bond_angstrom": 1.532, "share_of_its_oxygens_on_Si": 0.1, "share_of_its_oxygens_on_Hf": 0.59}}, "Si_O_Si_bridges": 45, "oxygens_on_one_Si": 5, "O_O_bonds": 0}, "structure_from_the_learned_potentials": {"cell_angstrom": [10.5, 10.5, 32.0], "elements": "Si O O O O O O O O O Si O Si O O Si Si Si O O O O Si O O O O O Si O O Si O O O Si Si O O O O O O O O Si O Si O O Si Si Si O Si Si Si Si O O Si O O Si O O O Si O O Si O O O Hf Hf Hf O O Hf Hf O O O O Hf O O O Hf O O Hf O O O Hf O O Hf Hf Hf O Hf O O O O Hf O Hf O O O Hf Hf O O O O Hf O Hf O Hf O O O O Hf O O O O O O O Hf O O O O Hf Hf O P O O O O P P O O P O O O O O O O O O O O O O O P P P P P P O O P O O O O O P O O", "tags": "101111111000101100001001001001001111110001001000101111111000110011000111211211111111222211121212121221211221222221112122212122121222112111211222111111111111111111111111111111111111111111", "positions_angstrom": [[6.396, 4.54, 11.635], [1.604, 3.578, 8.494], [8.705, 1.636, 9.777], [0.59, 2.512, 10.613], [7.631, 5.548, 11.842], [8.221, 9.626, 9.607], [7.42, 0.471, 11.72], [5.484, 4.938, 10.385], [5.734, 9.498, 10.266], [5.848, 6.997, 8.856], [1.526, 3.075, 6.961], [8.261, 9.441, 5.229], [7.967, 1.922, 11.22], [1.726, 1.472, 6.895], [9.864, 6.962, 11.672], [0.867, 6.648, 11.158], [8.939, 3.014, 5.876], [4.393, 4.19, 6.903], [9.164, 0.213, 7.352], [5.529, 4.785, 5.844], [4.338, 1.192, 10.204], [5.599, 0.946, 6.058], [9.341, 0.075, 5.735], [2.931, 4.291, 13.788], [7.541, 5.536, 7.414], [2.897, 3.779, 6.297], [4.374, 2.311, 12.732], [0.413, 10.182, 5.473], [8.28, 0.438, 8.673], [1.944, 7.649, 11.901], [4.138, 5.215, 8.135], [7.196, 8.347, 5.862], [1.029, 5.253, 10.276], [7.562, 8.21, 11.683], [0.669, 10.366, 10.145], [0.874, 1.042, 11.243], [1.435, 9.138, 9.352], [5.537, 4.565, 13.018], [1.435, 9.415, 7.713], [3.192, 10.084, 5.825], [8.231, 4.339, 5.172], [8.897, 2.692, 12.385], [5.116, 2.912, 7.598], [6.744, 0.899, 8.388], [8.354, 6.713, 9.605], [7.1, 5.345, 5.854], [7.702, 2.66, 6.899], [7.386, 6.855, 8.358], [3.06, 9.267, 10.016], [7.171, 6.848, 5.174], [1.526, 3.75, 10.082], [4.748, 5.969, 9.418], [3.557, 2.0, 11.375], [6.815, 3.033, 11.175], [4.448, 10.182, 9.65], [8.353, 6.867, 11.226], [7.212, 9.563, 10.907], [1.708, 10.411, 6.457], [7.702, 8.119, 7.391], [9.097, 1.572, 5.084], [4.4, 3.631, 13.665], [4.522, 8.444, 12.325], [4.488, 10.1, 8.054], [6.295, 1.896, 7.196], [0.885, 7.696, 9.699], [2.372, 0.994, 11.806], [5.653, 8.899, 5.879], [4.717, 10.113, 6.445], [10.487, 3.394, 6.386], [2.979, 3.403, 10.771], [3.434, 7.921, 11.392], [3.646, 6.761, 10.248], [4.682, 5.916, 26.916], [8.609, 9.254, 22.631], [7.849, 5.546, 18.8], [6.121, 9.419, 25.389], [2.344, 4.285, 22.75], [2.058, 1.814, 18.54], [3.757, 2.017, 22.842], [7.879, 0.796, 22.717], [7.759, 7.353, 22.609], [9.352, 6.842, 18.47], [2.254, 4.36, 18.848], [6.485, 5.803, 23.259], [2.24, 5.918, 26.865], [0.87, 2.418, 25.384], [9.933, 9.418, 26.916], [5.006, 0.669, 25.098], [4.751, 9.142, 20.55], [9.179, 2.456, 16.904], [0.934, 9.628, 23.176], [10.255, 7.668, 25.101], [3.032, 8.104, 19.5], [5.007, 7.667, 25.102], [7.253, 1.654, 20.762], [10.256, 4.169, 25.1], [2.22, 0.829, 22.846], [2.24, 2.418, 26.857], [9.793, 7.137, 21.397], [8.786, 4.166, 26.493], [6.124, 2.418, 25.394], [7.725, 3.935, 22.845], [9.933, 5.917, 26.916], [2.658, 7.458, 22.788], [8.971, 4.892, 20.479], [5.006, 4.167, 25.102], [2.282, 0.666, 24.902], [0.765, 3.147, 13.321], [0.872, 5.919, 25.39], [2.24, 9.422, 26.862], [3.534, 4.165, 26.49], [7.491, 2.42, 26.872], [7.534, 4.163, 24.909], [6.406, 2.373, 23.274], [5.205, 5.67, 21.498], [10.388, 9.16, 21.42], [7.534, 0.673, 24.909], [1.232, 2.521, 23.236], [7.533, 7.668, 24.908], [4.681, 9.417, 26.913], [3.534, 0.666, 26.488], [3.869, 4.03, 21.375], [6.12, 5.916, 25.392], [6.422, 4.002, 21.319], [3.535, 7.666, 26.491], [7.491, 9.421, 26.862], [1.762, 0.741, 20.819], [2.284, 4.169, 24.903], [8.952, 2.391, 22.885], [8.786, 7.667, 26.492], [9.934, 2.416, 26.913], [10.255, 0.667, 25.098], [0.527, 3.186, 17.295], [3.816, 5.826, 23.14], [4.682, 2.415, 26.916], [1.704, 8.291, 21.139], [6.98, 6.773, 20.921], [5.137, 2.382, 21.47], [7.491, 5.919, 26.864], [6.581, 6.556, 17.472], [8.26, 4.145, 17.584], [2.284, 7.667, 24.907], [0.871, 9.418, 25.388], [8.787, 0.667, 26.492], [0.751, 4.836, 21.373], [1.377, 4.637, 13.82], [9.25, 0.434, 20.948], [4.874, 3.274, 15.21], [9.458, 2.212, 14.773], [5.562, 5.319, 19.236], [1.898, 3.303, 17.912], [9.56, 9.72, 16.212], [9.101, 2.044, 19.004], [10.154, 9.027, 19.393], [9.928, 5.557, 21.474], [4.574, 5.128, 16.835], [2.908, 3.239, 16.655], [7.456, 1.32, 16.88], [10.004, 0.507, 16.903], [2.756, 10.022, 18.905], [5.962, 8.502, 22.795], [10.474, 0.92, 12.655], [4.193, 7.178, 18.134], [3.694, 9.482, 22.8], [7.662, 10.455, 19.001], [1.31, 6.059, 23.327], [4.05, 1.404, 20.037], [9.639, 9.576, 14.772], [10.388, 8.528, 16.934], [10.006, 2.237, 13.375], [5.209, 6.083, 17.935], [2.705, 0.872, 19.581], [5.043, 9.456, 21.984], [8.348, 1.074, 19.838], [4.475, 3.529, 16.689], [9.136, 5.484, 22.853], [5.695, 9.991, 17.454], [7.069, 10.451, 17.434], [1.102, 5.514, 12.658], [5.201, 2.831, 17.733], [5.783, 0.296, 22.148], [1.341, 7.387, 18.562], [8.072, 9.396, 16.794], [10.433, 7.922, 18.368], [3.678, 6.88, 20.96], [0.878, 4.937, 15.156]]}, "structure_after_r2SCAN": {"cell_angstrom": [10.5, 10.5, 32.0], "elements": "Si O O O O O O O O O Si O Si O O Si Si Si O O O O Si O O O O O Si O O Si O O O Si Si O O O O O O O O Si O Si O O Si Si Si O Si Si Si Si O O Si O O Si O O O Si O O Si O O O Hf Hf Hf O O Hf Hf O O O O Hf O O O Hf O O Hf O O O Hf O O Hf Hf Hf O Hf O O O O Hf O Hf O O O Hf Hf O O O O Hf O Hf O Hf O O O O Hf O O O O O O O Hf O O O O Hf Hf O P O O O O P P O O P O O O O O O O O O O O O O O P P P P P P O O P O O O O O P O O", "tags": "101111111000101100001001001001001111110001001000101111111000110011000111211211111111222211121212121221211221222221112122212122121222112111211222111111111111111111111111111111111111111111", "positions_angstrom": [[6.408, 4.483, 11.658], [1.604, 3.578, 8.494], [8.753, 1.599, 9.779], [0.599, 2.474, 10.608], [7.578, 5.556, 11.904], [8.196, 9.611, 9.59], [7.418, 0.45, 11.711], [5.477, 4.922, 10.432], [5.709, 9.462, 10.313], [5.848, 6.997, 8.856], [1.526, 3.075, 6.961], [8.261, 9.441, 5.229], [8.016, 1.881, 11.218], [1.726, 1.472, 6.895], [9.872, 6.814, 11.664], [0.799, 6.709, 10.945], [8.939, 3.014, 5.876], [4.393, 4.19, 6.903], [9.164, 0.213, 7.352], [5.529, 4.785, 5.844], [4.268, 1.143, 10.031], [5.599, 0.946, 6.058], [9.341, 0.075, 5.735], [3.094, 3.707, 13.98], [7.541, 5.536, 7.414], [2.897, 3.779, 6.297], [4.554, 2.057, 12.489], [0.413, 10.182, 5.473], [8.28, 0.438, 8.673], [1.876, 7.503, 11.859], [4.138, 5.215, 8.135], [7.196, 8.347, 5.862], [1.041, 5.201, 10.382], [7.608, 8.21, 11.692], [0.668, 10.33, 10.049], [0.888, 0.975, 11.157], [1.462, 9.122, 9.305], [5.592, 4.318, 13.065], [1.435, 9.415, 7.713], [3.192, 10.084, 5.825], [8.231, 4.339, 5.172], [8.956, 2.55, 12.439], [5.116, 2.912, 7.598], [6.744, 0.899, 8.388], [8.332, 6.688, 9.626], [7.1, 5.345, 5.854], [7.702, 2.66, 6.899], [7.386, 6.855, 8.358], [3.042, 9.184, 9.992], [7.171, 6.848, 5.174], [1.539, 3.714, 10.092], [4.768, 5.941, 9.424], [3.563, 1.915, 11.245], [6.932, 3.044, 11.115], [4.432, 10.098, 9.636], [8.335, 6.828, 11.254], [7.209, 9.543, 10.899], [1.708, 10.411, 6.457], [7.702, 8.119, 7.391], [9.097, 1.572, 5.084], [4.564, 3.203, 13.611], [4.454, 8.322, 12.37], [4.488, 10.1, 8.054], [6.295, 1.896, 7.196], [0.828, 7.685, 9.587], [2.379, 0.932, 11.728], [5.653, 8.899, 5.879], [4.717, 10.113, 6.445], [10.487, 3.394, 6.386], [2.997, 3.353, 10.744], [3.396, 7.788, 11.428], [3.624, 6.701, 10.229], [5.085, 4.638, 26.579], [9.026, 8.002, 22.341], [8.25, 4.512, 18.567], [6.523, 8.141, 25.052], [2.772, 2.981, 22.406], [2.363, 0.648, 18.292], [4.116, 0.858, 22.514], [8.275, -0.461, 22.4], [8.197, 6.114, 22.294], [9.791, 5.718, 18.097], [2.623, 3.172, 18.652], [6.899, 4.55, 22.918], [2.643, 4.64, 26.528], [1.273, 1.14, 25.047], [10.335, 8.14, 26.579], [5.409, -0.609, 24.761], [5.137, 7.971, 20.243], [9.489, 1.383, 16.737], [1.358, 8.36, 22.862], [10.658, 6.39, 24.764], [3.428, 6.947, 19.187], [5.41, 6.389, 24.766], [7.632, 0.385, 20.464], [10.659, 2.891, 24.763], [2.643, -0.43, 22.518], [2.643, 1.141, 26.52], [10.235, 5.9, 21.099], [9.189, 2.889, 26.156], [6.526, 1.14, 25.057], [8.131, 2.695, 22.49], [10.335, 4.64, 26.579], [3.046, 6.191, 22.454], [9.391, 3.682, 20.188], [5.409, 2.889, 24.765], [2.684, -0.612, 24.565], [0.814, 2.755, 13.481], [1.274, 4.641, 25.053], [2.643, 8.144, 26.526], [3.937, 2.888, 26.153], [7.894, 1.143, 26.535], [7.937, 2.886, 24.572], [6.794, 1.156, 22.937], [5.598, 4.444, 21.161], [10.808, 7.933, 21.088], [7.936, -0.604, 24.572], [1.613, 1.229, 22.918], [7.936, 6.39, 24.571], [5.084, 8.139, 26.576], [3.937, -0.612, 26.151], [4.295, 2.808, 21.024], [6.523, 4.639, 25.055], [6.832, 2.769, 20.961], [3.938, 6.388, 26.154], [7.894, 8.143, 26.526], [2.12, -0.543, 20.515], [2.687, 2.892, 24.566], [9.336, 1.135, 22.591], [9.188, 6.39, 26.155], [10.337, 1.139, 26.576], [10.658, -0.61, 24.761], [0.871, 2.077, 17.063], [4.208, 4.555, 22.807], [5.084, 1.138, 26.579], [2.106, 7.054, 20.814], [7.448, 5.562, 20.588], [5.546, 1.156, 21.133], [7.894, 4.641, 26.528], [6.972, 5.39, 17.149], [8.582, 3.023, 17.467], [2.686, 6.39, 24.57], [1.274, 8.14, 25.051], [9.189, -0.61, 26.155], [1.16, 3.56, 21.076], [1.564, 4.22, 14.078], [9.652, -0.803, 20.682], [5.182, 2.44, 14.949], [9.458, 1.575, 14.685], [5.936, 4.24, 18.971], [2.237, 2.16, 17.678], [9.961, 8.66, 15.841], [9.536, 0.859, 18.805], [10.601, 7.85, 19.073], [10.356, 4.318, 21.181], [4.804, 4.074, 16.684], [3.258, 2.098, 16.437], [7.803, 0.196, 16.718], [10.377, -0.545, 16.526], [3.137, 8.846, 18.555], [6.363, 7.24, 22.46], [10.449, 0.672, 12.486], [4.671, 6.164, 17.858], [4.097, 8.231, 22.506], [8.156, 9.208, 18.707], [1.715, 4.789, 22.999], [4.381, 0.208, 19.751], [10.046, 8.518, 14.404], [10.806, 7.476, 16.588], [10.051, 1.919, 13.347], [5.603, 5.0, 17.665], [3.045, -0.328, 19.265], [5.442, 8.219, 21.684], [8.773, -0.158, 19.562], [4.8, 2.484, 16.447], [9.557, 4.249, 22.561], [6.12, 8.786, 17.243], [7.479, 9.28, 17.165], [1.305, 5.173, 13.003], [5.598, 1.752, 17.412], [6.158, -0.937, 21.891], [1.782, 6.258, 18.166], [8.476, 8.301, 16.416], [10.872, 6.796, 17.979], [4.108, 5.707, 20.659], [1.178, 4.339, 15.486]]}, "run_times": ["melt and quench of 2 cells with the learned potential PET-MAD, 64 runs (186 atoms): 3,452 to 8,199 s each on 4 vCPUs (AMD EPYC, Intel Xeon).", "r²SCAN relaxation, 126 runs (186 atoms): 158 to 898 s each on 16 vCPUs (AMD EPYC, Intel Xeon).", "HSE06 single point, 4 runs (186 atoms): 742 to 1,096 s each on 16 vCPUs (AMD EPYC)."]}